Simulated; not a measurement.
{"formula": "FrLiCdO2", "space_group": "C2/m", "property": "relaxed structure and formation energy", "method": {"name": "r²SCAN", "program": "dft", "known_error": "On oxides and halides in our tests, it missed measured formation enthalpies by 0.07 eV per atom and volumes by 1% on average."}, "notes": ["A learned potential took the relaxation's first steps, and DFT finished it. No distortion of lower symmetry was looked for, except any that an order of spins or orbitals brings, so the crystal may be unstable against one.", "The values with spin–orbit coupling rest on a further run, with no atom moved. All the others leave it out.", "The hull is built from a list of measured and predicted phases of these elements, in the same method. Most of those were relaxed by a learned potential and then loosely by DFT, which in a few left the potential's cell as it was.", "A label such as O1 counts that element's sites, in the structure's order.", "The formation energy is relative to bcc Fr (a calculated form, as the solid has never been made), bcc Li, hcp Cd and O₂ molecules.", "Our list of phases has no other structure of this formula, so none was compared.", "Nearly all the compounds of Fr from which the hull is built are copies of like elements' compounds, so a missing competing phase is likelier than usual.", "Francium has no stable isotope, so this crystal is radioactive.", "The gap of an oxide of Zn, Cd, In or tetravalent Sn in r²SCAN is often half the real one."], "values": {"formation_energy_eV_per_atom": -1.423, "energy_above_hull_meV_per_atom": 0, "band_gap_eV": 1.69, "gap_is_direct": false, "least_direct_gap_eV": 1.8, "density_g_per_cm3": 6.86, "volume_Å3_per_atom": 18.13, "magnetic_order": "none", "formation_energy_with_spin_orbit_eV_per_atom": -1.427, "band_gap_with_spin_orbit_eV": 1.69, "least_direct_gap_with_spin_orbit_eV": 1.8, "dimensions_of_bonding": 3, "is_polar": false, "nearest_neighbours_Å": {"Li–O": 1.98, "Cd–O": 2.18, "Fr–O": 3.04}, "neighbours": {"Fr": "6 O (2 at 3.04, 3 at 3.24 and 1 at 3.56 Å), 3 Li (1 at 3.35 and 2 at 3.44 Å) and 1 Cd at 3.45 Å [1 more O at 3.77 Å]", "Li": "4 O (1 at 1.98, 2 at 2.06 and 1 at 2.14 Å) [LiO₄ tetrahedron, angles 102 to 129°]", "Cd": "4 O (2 at 2.18, 1 at 2.20 and 1 at 2.34 Å), 2 Li at 2.83 Å and 1 Cd at 2.90 Å [CdO₄, with angles of 94, 101, 117 and 120°]", "O1": "1 Li at 2.14 Å, 2 Cd at 2.18 Å and 4 Fr (2 at 3.04, 1 at 3.24 and 1 at 3.56 Å)", "O2": "3 Li (1 at 1.98 and 2 at 2.06 Å), 2 Cd at 2.20 and 2.34 Å and 2 Fr at 3.24 Å"}, "shortest_distances_of_other_pairs_Å": {"Li–Li": 2.54, "Fr–Fr": 3.73}, "lowest_mixture_of_other_formulas": [{"formula": "Fr2Cd3O4", "space_group": "Pnma", "share_of_atoms": 0.45, "formation_energy_eV_per_atom": -1.204, "structure_is_by_analogy": true}, {"formula": "Li2O", "space_group": "Fm-3m", "share_of_atoms": 0.3, "formation_energy_eV_per_atom": -1.982, "structure_is_from": "the Materials Project"}, {"formula": "Fr2CdO2", "space_group": "Pbcn", "share_of_atoms": 0.25, "formation_energy_eV_per_atom": -1.149, "structure_is_by_analogy": true}], "energy_above_that_mixture_meV_per_atom": 0}, "structure": {"cell": {"a": 11.558, "b": 3.726, "c": 8.587, "beta": 101.35}, "sites": [["Fr", "4i", 0.1581, 0, 0.1476], ["Li", "4i", 0.1886, 0, 0.5432], ["Cd", "4i", 0.4524, 0, 0.3307], ["O", "4i", 0.1308, 0, 0.7653], ["O", "4i", 0.3605, 0, 0.5503]], "relaxed_in": "r²SCAN", "before_relaxation": {"source": "a guess, made by putting other elements into another crystal's structure, with its cell estimated from like compounds, by learned potentials and a fit to DFT's volumes", "space_group": "C2/m", "cell": {"a": 11.702, "b": 3.711, "c": 8.518, "beta": 101.83}, "sites": [["Fr", "4i", 0.158, 0, 0.1446], ["Li", "4i", 0.1884, 0, 0.5437], ["Cd", "4i", 0.4515, 0, 0.3275], ["O", "4i", 0.1356, 0, 0.7711], ["O", "4i", 0.3615, 0, 0.5536]]}}, "notes_on_the_results": {"notes": ["Through its 4 O, Li shares edges with 2 Li and 2 Cd, and corners with 2 Li (Li–O–Li 129°) and 4 Cd. Through its 4 O, Cd shares edges with 2 Li and 1 Cd, and corners with 4 Li and 2 Cd (Cd–O–Cd 117°). That count leaves out Fr.", "The relaxed crystal is itself among the listed phases, one built by analogy with a form of CsLiCdO₂.", "No moments survive from a start with parallel spins.", "The band gap is indirect, from a point near k = (0.67, 0, 0) to Γ. The least direct gap lies at Γ. Here k is in the reciprocal axes of the conventional cell."]}, "run_times": {"relaxation_and_ground_state": ["The learned potential PET-MAD, first guess at the structure, which DFT may not use (10 atoms): 13 s on 4 vCPUs (AMD EPYC).", "r²SCAN single point, 3 runs (10 atoms): from 8 s (36 k-points) to 34 s (60 k-points, spin-polarised) on 4 vCPUs (Intel Xeon), summing to 67 s.", "r²SCAN relaxation (10 atoms, 60 k-points, 7 steps): 77 s on 4 vCPUs (Intel Xeon).", "r²SCAN single point with band energies (10 atoms, 60 k-points, bands at 139 k-points): 10 s on 16 vCPUs (Intel Xeon).", "r²SCAN single point with band energies (10 atoms, 60 k-points, bands at 16 k-points): 13 s on 4 vCPUs (Intel Xeon).", "r²SCAN+SOC single point with band energies (10 atoms, 36 k-points, bands at 12 k-points): 23 s on 16 vCPUs (Intel Xeon).", "Together these used 20 vCPU-minutes."]}}